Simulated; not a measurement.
{"formula": "La3Cu3Si", "space_group": "C2/m", "property": "orbital make-up of the electronic states", "method": {"name": "r²SCAN, with Löwdin's projections of the states", "program": "our DFT code", "known_error": "In our tests on 61 crystals, our DFT code and VASP agreed within 0.05 eV on a centre and 1 point on a share nine times in ten, but another choice of orbitals often changes a share by 10 to 60% of itself, and typically moves a centre by 0.1 eV, or by 0.3 for an early metal's d and 0.7 for a metal's p."}, "notes": ["Our DFT code projects the states on free atoms' orbitals, made orthogonal by Löwdin's method, and our own script averages over energy, so counts and shares are approximate.", "A shell's centre is the mean energy of the middle 80% of its filled states, over all its element's atoms, and its marks are the means around their 10% and 90% points. Its count includes its share of the bonds, so a formally empty shell has one too.", "Energies are from the Fermi level, and states are counted down to −12 eV, or −17 for La 5d and Si 3p. A shell may have gaps between its marks, so its centre is a mean and needn't be a level. Weight in a distant band can pull a mark far out, and the centre too.", "Densities of states are of both spins, and are converged to about 5%, except beside narrow peaks and in dips. Those at the Fermi level are averaged over about 0.1 eV, so beside a steep edge they take in its tail.", "The rest of the states lies in shells that aren't named, such as most elements' outer s, or in no orbital, as between the atoms. Most metals' empty p shells aren't projected on, so their neighbours' counts and shares take in part of that weight.", "The d shell of La is wide enough to take in part of the neighbours' states, so its weight in the filled states and at the Fermi level can be too high.", "The f shell of La is empty in the free atom, so its count is mixed in from other states, and its weight in the filled states and at the Fermi level depends much on the projection."], "caution": "The crystal's structure or ground state is in some doubt; see the notes after the results.", "values": {"filled_shells": {"La 5d": {"electrons_per_atom": 2.3, "centre_eV": -1.84, "lower_mark_eV": -4.7, "upper_mark_eV": -0.2}, "La 4f": {"electrons_per_atom": 0.2, "centre_eV": -1.56, "lower_mark_eV": -3.8, "upper_mark_eV": -0.2}, "Cu 3d": {"electrons_per_atom": 9.7, "centre_eV": -3.24, "lower_mark_eV": -3.8, "upper_mark_eV": -2.6}, "Si 3p": {"electrons_per_atom": 3.2, "centre_eV": -2.3, "lower_mark_eV": -4.5, "upper_mark_eV": -0.6}}, "states_at_the_fermi_level_per_eV_per_atom": 0.66, "mean_states_per_eV_per_atom_in_ranges_from_the_fermi_level": {"−1.5 to 0 eV": 0.69, "−0.3 to 0 eV": 0.68, "0 to 0.3 eV": 0.85, "0 to 1.5 eV": 0.92}, "shares_at_the_fermi_level_percent": {"La 5d": 63, "Si 3p": 7, "La 4f": 6, "Cu 3d": 5, "the rest": 19}, "states_at_the_fermi_level_per_eV_per_atom_of_its_element": {"La 5d": 0.96, "La 4f": 0.091, "Cu 3d": 0.078, "Si 3p": 0.34}}, "structure": {"cell": {"a": 10.982, "b": 4.161, "c": 15.81, "beta": 112.66}, "sites": [["La", "4i", 0.0823, 0, 0.4071], ["La", "4i", 0.0912, 0, 0.9224], ["La", "4i", 0.2769, 0, 0.2282], ["Cu", "4i", 0.3854, 0, 0.4372], ["Cu", "4i", 0.3962, 0, 0.9229], ["Cu", "4i", 0.424, 0, 0.7649], ["Si", "4i", 0.2248, 0, 0.6226]], "relaxed_in": "r²SCAN", "starting_structure": "a calculated one from the Alexandria database"}, "ground_state": {"method": "r²SCAN", "program": "our DFT code", "energy_above_hull_meV_per_atom": 55, "magnetic_order": "ferromagnetic", "kind_of_order_is_decided_in_this_method": false}, "notes_on_the_results": {"notes": ["Within 1.5 eV of the Fermi level the density of states, per eV and atom and averaged over about 0.1 eV, is highest (1.12) at +0.85 eV. Within 1.5 eV of the Fermi level it is lowest (0.57) at −0.65 eV.", "The remaining notes are on the crystal's structure and ground state.", "The crystal's relaxation moved far from the starting structure.", "The magnetic order is undecided, since a rougher run with opposed spins, which are slight within the atomic spheres, ended near or below parallel spins and wasn't followed up. DFT often gives a metal weak moments that the real one lacks, so this one's may not be real."]}, "run_times": {"this_property": ["Our DFT code, r²SCAN single point with density of states (14 atoms, 9×9×9 k-mesh, 17×17×17 k-mesh for the density of states, spin-polarised): 11 min on 16 vCPUs (AMD EPYC)."]}}